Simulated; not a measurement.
{"property": "XPS core-level shifts at a defect", "host": "monoclinic HfO₂", "formula": "HfO2", "space_group": "P2_1/c", "defect": "Mg on a site of Hf next to W on a site of Hf", "symbol": "Mg_Hf–W_Hf(0)", "charge": 0, "series": ["Core-level shifts of Mg in monoclinic HfO₂", "Core-level shifts of W in monoclinic HfO₂", "Core-level shifts of the host's atoms around a guest on a site of Hf next to W on a site of Hf in monoclinic HfO₂"], "method": "Every value is calculated by DFT, and not measured, in the plane-wave PAW program VASP 6.6.1. The cell has 144 sites, on a lattice from r²SCAN in our DFT code, with one mean-value k-point, a cutoff of 410 eV and the PAW files Hf_sv_GW, Mg_GW, O and W_sv. The start is the lowest state of this charge in an earlier search of many sites, shapes and spins, in r²SCAN and HSE06. Its relaxation is in the meta-GGA r²SCAN, as a closed shell. That state's bonds, charges and core levels are used to choose at most three atoms, within 5.5 Å of the defect. On that structure, r²SCAN, the screened hybrid HSE06 and the GGA PBEsol give each one's binding energy as the difference of two total energies (ΔSCF), without and with a whole core hole. Its electron leaves the cell, the valence electrons relax, and the atoms and the other core electrons are held. The hole has no spin, and there is no spin–orbit coupling. Such an energy holds a constant of the PAW file, so only its shift is given, from a reference in the same supercell. Our own code aligns each cell with the perfect one by its far atoms' core levels, and takes out the potential of a charged defect's images, as Kumagai and Oba's point charges (Phys. Rev. B 89, 195205) in the crystal's calculated static permittivity. Bader charges are from critic2, with the smooth valence density summed in the whole density's basins, so they can differ from all-electron ones. The warm-ups start from neutral atoms' density, which in a charged cell draws a harmless warning from VASP's mixer (BRMIX).", "definitions": "A positive shift is to a higher binding energy. It's that between two peaks of one sample, with one Fermi level, in the limit of few defects. A defect that moves the Fermi level also moves all the peaks together, which isn't counted. A charged defect's own potential is counted, with no screening by free carriers or by a nearby defect of the other sign. The initial-state part is from the Kohn–Sham core level in the ground state, and the screening part is the rest, which is negative where the electrons screen the hole better than at the reference. The final state is the one that an SCF with a closed shell reached, and there are no satellites, widths or intensities. Few atoms lie beside a dilute defect, so a shift doesn't show that its peak could be seen. A small v is a vacancy.", "lab_check": "This method missed its lab check, whose mark was a mean miss of 25%. On 36 shifts of a host's atom with one or two known bonds changed, r²SCAN's mean miss was 0.63 eV, or 56% of the measured shifts' mean size (59% in HSE06 and 52% in PBEsol). Of the 34 that were measured at 0.3 eV or more, it gave 33 the right sign and 1 almost no shift, but it gave the smaller shift of Si–H in silicon the wrong sign. All are lines of O, C, Si, Ge or As, so no metal's line was checked, and none was measured at a lone defect in a bulk crystal. They are of the same bond at a surface, at an interface or in a film, where its strain, screening and charge differ. Our shift was too large in 13 of the 14 where our defect was charged (mostly O–H), and too small in 15 of the 22 where it was neutral. On 6 shifts between two forms of a guest, mostly in heavily doped or implanted samples, r²SCAN's mean miss was 2.55 eV (89%), with every sign right. Most of that miss is from two shifts in SiO₂ between forms of opposite charge, which it made about 2.5 times too large.", "known_error": "In our tests in r²SCAN, a cell about twice as large moved 35 shifts at 16 charged defects by a mean 0.02 eV (1.5% of their mean size) and at most 0.08, and 12 shifts at 6 neutral ones by a mean 0.04 eV (6%) and at most 0.15, at a deep defect in silicon. A cutoff of 600 eV with harder PAW files for the light elements moved 20 shifts by a mean 0.01 eV (0.7%). Like atoms' core levels in the perfect cells differ by up to 0.04 eV, and mostly by under 0.01, so a shift of under 0.1 eV means little. Searching 61 defects again, with three times the random moves, found a lower state at 7 of their 183 stable charges (4%).", "notes": ["In our test on one pair of gas molecules, the frozen core of this PAW file for Mg made the Mg 2p shift 13% larger than all-electron ΔSCF's in PySCF."], "lines": [{"line": "Mg 2p", "atom": "Mg1", "which": "the defect's own Mg", "neighbours_in_r²SCAN": "7 O at 2.04 to 2.38 Å", "Bader_charge_in_r²SCAN_e": 1.71, "against": "the line of Mg_Hf(-2) in the same crystal", "shift_eV": {"r²SCAN": 0.62, "HSE06": 0.65, "PBEsol": 0.6}, "agreement_between_methods": "The three methods agree on the sign. They span 0.05 eV, or 8% of their mean size.", "parts_in_r²SCAN_eV": {"initial_state": 0.62, "screening": 0.0}, "alignment_and_images_included_in_r²SCAN_eV": 0.36, "reference_sites_in_r²SCAN": [{"neighbours": "7 O at 2.01 to 2.49 Å", "Bader_charge_e": 1.71}]}, {"line": "W 4f", "atom": "W2", "which": "the defect's own W", "neighbours_in_r²SCAN": "7 O at 1.82 to 2.22 Å", "Bader_charge_in_r²SCAN_e": 3.03, "against": "the line of W_Hf(+2) in the same crystal", "shift_eV": {"r²SCAN": -0.56, "HSE06": -0.57, "PBEsol": -0.54}, "agreement_between_methods": "The three methods agree on the sign. They span 0.03 eV, or 5% of their mean size.", "parts_in_r²SCAN_eV": {"initial_state": -0.6, "screening": 0.04}, "alignment_and_images_included_in_r²SCAN_eV": -0.47, "reference_sites_in_r²SCAN": [{"neighbours": "7 O at 1.87 to 2.19 Å", "Bader_charge_e": 3.05}]}, {"line": "O 1s", "atom": "O3", "which": "the O whose bonds the defect changes most, or one of several such, which is on or near a site of its own, 1.8 Å from the nearest part of the defect", "neighbours_in_r²SCAN": "1 W at 1.82 Å, 1 Hf at 2.16 Å and 1 Mg at 2.38 Å", "Bader_charge_in_r²SCAN_e": -1.11, "against": "the line of O on the same kind of site in the perfect crystal", "shift_eV": {"r²SCAN": 0.65, "HSE06": 0.69, "PBEsol": 0.6}, "shift_from_the_mean_line_of_all_its_sites_eV": {"r²SCAN": 0.41, "HSE06": 0.43, "PBEsol": 0.36}, "agreement_between_methods": "The three methods agree on the sign. They span 0.09 eV, or 14% of their mean size.", "parts_in_r²SCAN_eV": {"initial_state": 1.09, "screening": -0.44}, "alignment_and_images_included_in_r²SCAN_eV": -0.11, "reference_sites_in_r²SCAN": [{"share": 0.5, "neighbours": "4 Hf at 2.14 to 2.25 Å", "Bader_charge_e": -1.35, "shift_from_the_mean_eV": 0.24}, {"is_this_atom's": true, "share": 0.5, "neighbours": "3 Hf at 2.04 to 2.14 Å", "Bader_charge_e": -1.29, "shift_from_the_mean_eV": -0.24}]}], "structure_in_r²SCAN": {"shape": "One Mg lies on a 7-fold site of Hf, with 7 O at 2.04 to 2.38 Å. One W lies on a 7-fold site of Hf, with 7 O at 1.82 to 2.22 Å. Those two atoms are 3.26 Å apart.", "largest_force_eV_per_Å": 0.04, "triplet_above_the_closed_shell_at_this_structure_and_k_point_eV": 3.06, "nearest_and_most_shifted_atoms": {"columns": "atom, x, y and z (Å from the defect's middle), Bader charge (e), and initial-state shift (eV; Hf 4f, Mg 2p, O 1s and W 4f) from its own site in the perfect crystal, or for one of the defect's own atoms from its reference", "rows": ["Mg1 -1.188 0.207 -1.094 +1.71 +0.62", "W2 1.188 -0.207 1.095 +3.03 -0.60", "O3 -0.269 0.878 0.991 -1.11 +1.09", "O4 0.126 -1.606 1.779 -1.17 +1.27", "O5 0.596 -0.768 -0.660 -1.20 +0.53", "O6 -0.061 1.772 -1.771 -1.32 -0.61", "O7 1.896 1.193 2.428 -1.28 +0.52", "O8 2.785 -1.236 0.222 -1.30 +0.45", "O9 -1.865 -1.214 -2.508 -1.38 -0.50", "O10 -2.686 1.378 -0.029 -1.38 -0.36", "O11 2.329 -1.189 2.701 -1.30 +0.43", "O12 2.297 1.322 -0.070 -1.32 +0.16", "O13 -2.288 -1.329 0.148 -1.35 -0.31", "O14 -2.428 1.366 -2.767 -1.35 -0.55", "Hf15 -3.384 -2.291 -1.500 +2.65 -0.12", "Hf16 -0.786 2.383 -3.633 +2.64 -0.22"]}, "references": {"Mg_Hf(-2)": "One Mg lies on a 7-fold site of Hf, with 7 O at 2.01 to 2.49 Å.", "W_Hf(+2)": "One W lies on a 7-fold site of Hf, with 7 O at 1.87 to 2.19 Å."}, "primitive_cell_Å": ["5.1136 0.0000 -0.0068", "0.0000 5.1816 0.0000", "-0.8647 0.0000 5.2237"], "supercell_matrix": [[-1, 2, -1], [1, 2, 1], [2, -1, -1]], "nearest_image_Å": 12.4}, "run_times": ["r²SCAN relaxation in VASP, with core levels and a triplet's single point, 3 runs (144 atoms): 708 to 1,056 s each on 16 vCPUs (AMD EPYC, Intel Xeon).", "r²SCAN relaxation of the perfect cell in VASP, with core levels and Bader charges (144 atoms): 341 s on 16 vCPUs (AMD EPYC).", "r²SCAN single point in VASP, and its Bader charges in critic2, 4 runs (144 atoms): 242 to 359 s each on 16 vCPUs (AMD EPYC, Intel Xeon).", "r²SCAN single points without a core hole and with each, in VASP, from a semilocal warm-up, 4 runs (144 atoms): 500 to 956 s each on 16 vCPUs (AMD EPYC, Intel Xeon).", "HSE06 single point without a core hole, in VASP, from a semilocal warm-up, 4 runs (144 atoms): 1,089 to 2,160 s each on 16 vCPUs (AMD EPYC, Intel Xeon).", "HSE06 single point with a core hole, in VASP, from a semilocal warm-up, 7 runs (144 atoms): 1,254 to 2,298 s each on 16 vCPUs (AMD EPYC, Intel Xeon).", "PBEsol single points without a core hole and with each, in VASP, from a semilocal warm-up, 4 runs (144 atoms): 219 to 961 s each on 16 vCPUs (AMD EPYC).", "PBEsol single point without a core hole, in VASP, from a semilocal warm-up (144 atoms): 222 s on 16 vCPUs (AMD EPYC)."]}